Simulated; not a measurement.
{"formula": "BaSeO3", "space_group": "Pnma", "property": "infrared spectrum", "method": {"name": "r²SCAN, from the harmonic vibrations at Γ and the Born charges", "program": "dft", "known_error": "In our tests of r²SCAN on 200 measured infrared and Raman lines of 41 crystals, half of the frequencies were within 1.6% and nine in ten within 7%, soft ones worst, but no intensity was compared with a measurement."}, "notes": ["By symmetry, the optical modes are 9Ag + 6B1g + 9B2g + 6B3g, seen in Raman spectra alone; 8B1u + 5B2u + 8B3u, seen in infrared spectra alone; and 6Au, seen in neither.", "Only a few kinds of bond are examined in naming a mode's motion, so it may also stretch others.", "The lines are at their harmonic, transverse frequencies. Stability away from Γ wasn't calculated. Intensities are areas, averaged over directions and for a mole of the formula as it's written. A relative one has the largest as 100, and is null where symmetry forbids the line. Brackets give the direction of the field that is absorbed. Only the main shares of the kinetic energy are given.", "The remaining notes are on the crystal's structure and ground state.", "The gap in r²SCAN is typically 20 to 30% too narrow, by our tests."], "structure": {"cell": {"a": 13.129, "b": 5.657, "c": 4.711}, "sites": [["Ba", "4c", 0.1461, 0.25, 0.0324], ["Se", "4c", 0.419, 0.25, 0.9977], ["O", "4c", 0.4408, 0.25, 0.6417], ["O", "8d", 0.1616, 0.5169, 0.5361]], "relaxed_in": "r²SCAN", "starting_structure": "a calculated one from the Alexandria database"}, "values": {"infrared_active_lines": 21, "strongest_line_cm-1": 708, "its_intensity_km_per_mol": 633, "total_intensity_km_per_mol": 2181, "highest_polar_longitudinal_frequency_cm-1": 812, "lines": [{"frequency_cm-1": 46, "symmetry": "Au", "relative_intensity": null, "raman_active": false, "kinetic_energy": "Se 45%, Ba 31%, O 24%", "motion": "shifts SeO₃ groups"}, {"frequency_cm-1": 46, "symmetry": "B3g", "relative_intensity": null, "raman_active": true, "kinetic_energy": "Ba 75%"}, {"frequency_cm-1": 50, "symmetry": "Ag", "relative_intensity": null, "raman_active": true, "kinetic_energy": "Ba 56%, Se 27%, O 17%"}, {"frequency_cm-1": 52, "symmetry": "B3u (∥ a)", "relative_intensity": 0, "raman_active": false, "kinetic_energy": "Ba 53%, Se 32%, O 15%"}, {"frequency_cm-1": 69, "symmetry": "B2g", "relative_intensity": null, "raman_active": true, "kinetic_energy": "Ba 57%, Se 28%"}, {"frequency_cm-1": 70, "symmetry": "B1g", "relative_intensity": null, "raman_active": true, "kinetic_energy": "Ba 52%, Se 36%"}, {"frequency_cm-1": 86, "symmetry": "B2g", "relative_intensity": null, "raman_active": true, "kinetic_energy": "Ba 53%, Se 31%, O 15%"}, {"frequency_cm-1": 87, "symmetry": "B3g", "relative_intensity": null, "raman_active": true, "kinetic_energy": "Se 49%, O 42%", "motion": "shifts SeO₃ groups"}, {"frequency_cm-1": 91, "symmetry": "Ag", "relative_intensity": null, "raman_active": true, "kinetic_energy": "Ba 74%, Se 20%"}, {"frequency_cm-1": 91, "symmetry": "B2u (∥ b)", "relative_intensity": 12, "raman_active": false, "kinetic_energy": "O 37%, Ba 36%, Se 26%"}, {"frequency_cm-1": 96, "symmetry": "B1u (∥ c)", "relative_intensity": 0, "raman_active": false, "kinetic_energy": "Ba 87%"}, {"frequency_cm-1": 100, "symmetry": "Au", "relative_intensity": null, "raman_active": false, "kinetic_energy": "Ba 61%, O 28%"}, {"frequency_cm-1": 100, "symmetry": "B1g", "relative_intensity": null, "raman_active": true, "kinetic_energy": "Ba 39%, O 31%, Se 29%"}, {"frequency_cm-1": 107, "symmetry": "Ag", "relative_intensity": null, "raman_active": true, "kinetic_energy": "Se 42%, Ba 38%, O 20%"}, {"frequency_cm-1": 111, "symmetry": "B2g", "relative_intensity": null, "raman_active": true, "kinetic_energy": "Ba 48%, Se 35%, O 18%"}, {"frequency_cm-1": 121, "symmetry": "B1u (∥ c)", "relative_intensity": 0, "raman_active": false, "kinetic_energy": "Se 68%, O 27%", "motion": "shifts SeO₃ groups"}, {"frequency_cm-1": 122, "symmetry": "B3u (∥ a)", "relative_intensity": 11, "raman_active": false, "kinetic_energy": "Ba 47%, Se 32%, O 21%"}, {"frequency_cm-1": 125, "symmetry": "B1u (∥ c)", "relative_intensity": 12, "raman_active": false, "kinetic_energy": "Ba 47%, Se 36%, O 16%"}, {"frequency_cm-1": 130, "symmetry": "B3u (∥ a)", "relative_intensity": 8, "raman_active": false, "kinetic_energy": "Ba 46%, Se 38%, O 16%"}, {"frequency_cm-1": 132, "symmetry": "Ag", "relative_intensity": null, "raman_active": true, "kinetic_energy": "Se 50%, Ba 26%, O 25%", "motion": "shifts SeO₃ groups"}, {"frequency_cm-1": 151, "symmetry": "Au", "relative_intensity": null, "raman_active": false, "kinetic_energy": "O 84%", "motion": "turns SeO₃ groups"}, {"frequency_cm-1": 152, "symmetry": "B2g", "relative_intensity": null, "raman_active": true, "kinetic_energy": "Se 43%, Ba 31%, O 26%", "motion": "shifts SeO₃ groups"}, {"frequency_cm-1": 156, "symmetry": "B3g", "relative_intensity": null, "raman_active": true, "kinetic_energy": "O 84%", "motion": "turns SeO₃ groups"}, {"frequency_cm-1": 158, "symmetry": "B1g", "relative_intensity": null, "raman_active": true, "kinetic_energy": "O 91%", "motion": "turns SeO₃ groups"}, {"frequency_cm-1": 162, "symmetry": "B2u (∥ b)", "relative_intensity": 5, "raman_active": false, "kinetic_energy": "O 82%", "motion": "turns SeO₃ groups"}, {"frequency_cm-1": 177, "symmetry": "B2u (∥ b)", "relative_intensity": 9, "raman_active": false, "kinetic_energy": "O 92%", "motion": "turns SeO₃ groups"}, {"frequency_cm-1": 177, "symmetry": "B1g", "relative_intensity": null, "raman_active": true, "kinetic_energy": "O 95%", "motion": "turns SeO₃ groups"}, {"frequency_cm-1": 180, "symmetry": "Ag", "relative_intensity": null, "raman_active": true, "kinetic_energy": "O 93%", "motion": "turns SeO₃ groups"}, {"frequency_cm-1": 184, "symmetry": "Au", "relative_intensity": null, "raman_active": false, "kinetic_energy": "O 94%", "motion": "turns SeO₃ groups"}, {"frequency_cm-1": 186, "symmetry": "B3g", "relative_intensity": null, "raman_active": true, "kinetic_energy": "O 92%", "motion": "turns SeO₃ groups"}, {"frequency_cm-1": 195, "symmetry": "B2g", "relative_intensity": null, "raman_active": true, "kinetic_energy": "O 84%", "motion": "turns SeO₃ groups"}, {"frequency_cm-1": 208, "symmetry": "B1u (∥ c)", "relative_intensity": 8, "raman_active": false, "kinetic_energy": "O 91%", "motion": "turns SeO₃ groups"}, {"frequency_cm-1": 211, "symmetry": "B3u (∥ a)", "relative_intensity": 2, "raman_active": false, "kinetic_energy": "O 95%", "motion": "turns SeO₃ groups"}, {"frequency_cm-1": 364, "symmetry": "Au", "relative_intensity": null, "raman_active": false, "kinetic_energy": "O 90%", "motion": "bends SeO₃ groups"}, {"frequency_cm-1": 365, "symmetry": "B1g", "relative_intensity": null, "raman_active": true, "kinetic_energy": "O 91%", "motion": "bends SeO₃ groups"}, {"frequency_cm-1": 367, "symmetry": "B2u (∥ b)", "relative_intensity": 10, "raman_active": false, "kinetic_energy": "O 90%", "motion": "bends SeO₃ groups"}, {"frequency_cm-1": 368, "symmetry": "B3g", "relative_intensity": null, "raman_active": true, "kinetic_energy": "O 91%", "motion": "bends SeO₃ groups"}, {"frequency_cm-1": 379, "symmetry": "Ag", "relative_intensity": null, "raman_active": true, "kinetic_energy": "O 91%", "motion": "bends SeO₃ groups"}, {"frequency_cm-1": 381, "symmetry": "B1u (∥ c)", "relative_intensity": 11, "raman_active": false, "kinetic_energy": "O 91%", "motion": "bends SeO₃ groups"}, {"frequency_cm-1": 392, "symmetry": "B2g", "relative_intensity": null, "raman_active": true, "kinetic_energy": "O 90%", "motion": "bends SeO₃ groups"}, {"frequency_cm-1": 395, "symmetry": "B3u (∥ a)", "relative_intensity": 9, "raman_active": false, "kinetic_energy": "O 90%", "motion": "bends SeO₃ groups"}, {"frequency_cm-1": 431, "symmetry": "B3u (∥ a)", "relative_intensity": 21, "raman_active": false, "kinetic_energy": "O 74%, Se 26%", "motion": "bends SeO₃ groups"}, {"frequency_cm-1": 442, "symmetry": "Ag", "relative_intensity": null, "raman_active": true, "kinetic_energy": "O 79%, Se 21%", "motion": "bends SeO₃ groups"}, {"frequency_cm-1": 448, "symmetry": "B1u (∥ c)", "relative_intensity": 13, "raman_active": false, "kinetic_energy": "O 79%, Se 21%", "motion": "bends SeO₃ groups"}, {"frequency_cm-1": 461, "symmetry": "B2g", "relative_intensity": null, "raman_active": true, "kinetic_energy": "O 83%, Se 17%", "motion": "bends SeO₃ groups"}, {"frequency_cm-1": 708, "symmetry": "B2u (∥ b)", "relative_intensity": 100, "raman_active": false, "kinetic_energy": "O 80%, Se 20%", "motion": "stretches Se–O antisymmetrically"}, {"frequency_cm-1": 711, "symmetry": "B3g", "relative_intensity": null, "raman_active": true, "kinetic_energy": "O 79%, Se 21%", "motion": "stretches Se–O antisymmetrically"}, {"frequency_cm-1": 722, "symmetry": "B3u (∥ a)", "relative_intensity": 25, "raman_active": false, "kinetic_energy": "O 81%, Se 19%", "motion": "stretches Se–O antisymmetrically"}, {"frequency_cm-1": 728, "symmetry": "Au", "relative_intensity": null, "raman_active": false, "kinetic_energy": "O 80%, Se 20%", "motion": "stretches Se–O antisymmetrically"}, {"frequency_cm-1": 731, "symmetry": "B1g", "relative_intensity": null, "raman_active": true, "kinetic_energy": "O 80%, Se 20%", "motion": "stretches Se–O antisymmetrically"}, {"frequency_cm-1": 733, "symmetry": "Ag", "relative_intensity": null, "raman_active": true, "kinetic_energy": "O 81%, Se 18%", "motion": "stretches Se–O antisymmetrically"}, {"frequency_cm-1": 738, "symmetry": "B2g", "relative_intensity": null, "raman_active": true, "kinetic_energy": "O 82%, Se 18%", "motion": "stretches Se–O antisymmetrically"}, {"frequency_cm-1": 739, "symmetry": "B1u (∥ c)", "relative_intensity": 71, "raman_active": false, "kinetic_energy": "O 82%, Se 18%", "motion": "stretches Se–O antisymmetrically"}, {"frequency_cm-1": 793, "symmetry": "B3u (∥ a)", "relative_intensity": 17, "raman_active": false, "kinetic_energy": "O 89%", "motion": "stretches Se–O symmetrically"}, {"frequency_cm-1": 803, "symmetry": "Ag", "relative_intensity": null, "raman_active": true, "kinetic_energy": "O 88%", "motion": "stretches Se–O symmetrically"}, {"frequency_cm-1": 804, "symmetry": "B2g", "relative_intensity": null, "raman_active": true, "kinetic_energy": "O 88%", "motion": "stretches Se–O symmetrically"}, {"frequency_cm-1": 810, "symmetry": "B1u (∥ c)", "relative_intensity": 0, "raman_active": false, "kinetic_energy": "O 87%", "motion": "stretches Se–O"}]}, "ground_state": {"method": "r²SCAN", "program": "dft", "energy_above_hull_meV_per_atom": 0, "magnetic_order": "none"}, "notes_on_the_results": {"notes": ["The Born charges, as means over directions and each element's atoms, are 2.73 for Ba, 2.36 for Se and −1.70 for O. A line's dipole needn't follow from the mean Born charges, since their principal values run from 1.45 to 2.85 for Se and from −2.60 to −1.15 for O."]}, "run_times": {"this_property": ["r²SCAN DFPT Γ-point phonons, permittivity and Born charges with their ground state (20 atoms, 24 k-points, further k-points of its own for the field's response): 48 s on 16 vCPUs (Intel Xeon)."]}}